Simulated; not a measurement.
{"formula": "Sr2ZnS3", "space_group": "Pnma", "property": "point defect", "of": {"defect": "Al on Zn's site"}, "method": {"name": "r²SCAN supercell at one k-point, searched from several starting structures in PBEsol, corrected for its size, and set against HSE06's band edges", "program": "VASP 6.6.1, with our DFT code for the band edges and the permittivity, and pydefect 0.10.1 for the correction"}, "notes": ["Charges from +1 to −1 were calculated, in a supercell of 96 atoms whose images lie 11.8 Å apart. There, at one mean-value k-point, away from Γ, VASP relaxed ten defect structures with PBEsol, and then, with r²SCAN, the best at each charge that the defect held. A relaxation stops, often at its first step in the second functional, once it is predicted to gain under 4 meV more in the first or 8 meV in the second, and that gain is counted. One that runs out of steps may have up to 50 meV left. The size correction (after Kumagai and Oba) uses a static permittivity of 11.5 to 12.2 by axis.", "The remaining notes are on the crystal's structure and ground state.", "The gap in r²SCAN is typically 20 to 30% too narrow, by our tests."], "caution": "Some of these results are doubtful; see the notes after them.", "values": {"host_band_gap_eV": 3.38, "stable_charges": [1, 0], "further_charges_may_be_stable": true, "transition_levels": [{"charges": "+1/0", "above_valence_band_eV": null, "below_conduction_band_eV": null}], "formation_energy_with_fermi_level_at_valence_band_top_eV": {"+1": -2.05, "0": null}, "formation_energy_with_fermi_level_in_mid_gap_eV": -0.36, "growth_for_these_energies": {"favours_the_defect": "most", "chemical_potentials_from_elements_at_0_K_eV": {"Al": -0.55, "Zn": 0.0}, "in_equilibrium_with": ["the phases into which the crystal would decompose, in its place", "solid SrS from the Materials Project", "solid ZnS from the Materials Project", "solid Sr₄Zn₅₁ from the Materials Project", "solid SrAl₂S₄ from the Materials Project"]}}, "structure": {"cell": {"a": 8.481, "b": 4.072, "c": 16.438}, "sites": [["Sr", "4c", 0.0804, 0.25, 0.2149], ["Sr", "4c", 0.2424, 0.25, 0.9579], ["Zn", "4c", 0.128, 0.25, 0.6338], ["S", "4c", 0.0061, 0.25, 0.4006], ["S", "4c", 0.1812, 0.25, 0.7737], ["S", "4c", 0.3737, 0.25, 0.5719]], "relaxed_in": "r²SCAN", "starting_structure": "a calculated one from the Materials Project"}, "ground_state": {"method": "r²SCAN", "program": "our DFT code", "energy_above_hull_meV_per_atom": 36, "magnetic_order": "none"}, "notes_on_the_results": {"notes": ["Aligned by the mean electrostatic potential, HSE06's valence-band top lies 0.43 eV below r²SCAN's, and its conduction-band bottom 0.16 eV above r²SCAN's, whose gap is 2.79 eV with the supercell's settings. Unless it is said below, a deep level stays put while those edges move, so its depth changes by that edge's shift.", "The level (+1/0) isn't settled: at a charge of 0, the search for a trapped electron found only one that has at most a quarter of its orbital on any one atom, and whose depth this method can't give. It isn't known whether the defect can turn negative.", "At a charge of +1, it has 4 S at 2.22 to 2.29 Å, where Zn had 4 S at 2.32 to 2.40 Å.", "These energies put the crystal 36 meV per atom above its competing phases of other formulas, so it is taken as level with them, which narrows the chemical potentials' range or fixes them.", "At a charge of −1 the extra electrons spread widely from each of the search's usual starting structures that settled in PBEsol, whose conduction band lies too low. So four distorted starting structures were relaxed again at a k-point where that band lies 0.47 eV higher. The lowest structure that kept those electrons localised wasn't the best at that charge back at the usual k-point. A DX centre isn't ruled out.", "These further numbers aren't settled. A state at a charge of 0 isn't counted, since a carrier might trap itself more deeply. If it is counted, then by r²SCAN's own states, at +1, 0 and −1, (+1/0) lies 0.05 eV below the conduction-band bottom. A carrier in a wide orbital is counted from its band edge there, and moves with it from r²SCAN to HSE06. The energy of an electron in a wide orbital depends on the cell. At its one k-point, the perfect crystal's lowest empty level lies 0.25 eV above the conduction-band bottom. At a charge of 0 the search for a trapped electron found one that is bound by 0.29 eV, but only 18% of it lies on its leading atom. The distortion that traps the electron costs 0.84 eV, so that its light would peak at 2.24 eV.", "These numbers aren't settled, and are only for information. With the Fermi level at the valence-band top, the formation energy came out at 1.29 eV or less at a charge of 0. A bound isn't a run's energy, but that of the next charge with a weakly bound carrier added.", "With the Fermi level at the valence-band top, the formation energy is 4.93 eV at a charge of −1. By these runs that charge is never stable, and in a larger cell the defect may not keep it.", "With the Fermi level less than 2.05 eV above the valence-band top its energy is below zero, so it would form until it had pushed the Fermi level back.", "Only the nearest neighbours are listed, so longer bonds may be left out. HSE06 often makes so wide a gap too narrow, by a few tenths of an eV or, in the widest, by over 2 eV, so levels may lie further from one edge or both than is given, and one just inside the true gap may be missed. The edges' error also passes into the formation energies of charged states, and of those with a shallow or localised carrier."], "on_the_method": {"known_error": "Twenty donors' levels were 0.15 eV from measured ones on average, but the seven deeper than 0.1 eV were 0.4 off and the worst 1.4; formation energies were 0.5 eV off for Schottky and Frenkel pairs, nearly all in halides, and a like calculation of neutral oxygen vacancies was 0.8 eV off."}}, "run_times": {"this_property": ["Our DFT code, r²SCAN single point (24 atoms, 16 k-points): 11 s on 4 vCPUs (AMD EPYC 9R45).", "Our DFT code, HSE06 single point (24 atoms, 24 k-points): 1.8 min on 32 vCPUs (AMD EPYC).", "Our DFT code, r²SCAN single point with band energies (24 atoms, 32 k-points, bands at 4 k-points): 33 s on 4 vCPUs (AMD EPYC).", "Our DFT code, r²SCAN DFPT Γ-point phonons, permittivity and Born charges with their ground state (24 atoms, 30 k-points, further k-points of its own for the field's response): 2.3 min on 16 vCPUs (AMD EPYC).", "pydefect, finite-size charge corrections, 17 runs: 2 to 5 s each on 4 vCPUs (Intel Xeon), summing to 45 s.", "Its runs, timed or not, include those on the perfect crystal, and any on an element, but not those behind its hull of competing phases."]}}